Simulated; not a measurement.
{"formula": "IrSi", "space_group": "Pnma", "property": "relaxed structure and ground state", "method": {"name": "AM05", "program": "VASP 6.6.1", "in_general": "The crystal is relaxed with density functional theory in VASP, a plane-wave PAW code, using AM05, a GGA functional, with spin. DFT starts from a learned potential's guess (PET-MAD or PET-OMat) where that lies near the starting structure, and from the starting structure too where the guess goes far. A few collinear magnetic orders are tried wherever a moment survives, and the relaxation keeps the starting symmetry unless such an order lowers it. All this is at 0 K, for perfectly ordered crystals, without zero-point energy, spin–orbit coupling, a Hubbard U or long-range dispersion forces. VASP gives the energies, forces and stresses, and our own optimiser moves the atoms and the cell, with the stress corrected for the finite cutoff."}, "values": {"volume_Å3_per_atom": 13.87, "density_g_per_cm3": 13.19, "formation_energy_eV_per_atom": -0.748, "band_gap_eV": 0.0, "magnetic_order": "none"}, "structure": {"cell": {"a": 5.527, "b": 3.197, "c": 6.281}, "sites": [["Ir", "4c", 0.0041, 0.25, 0.2041], ["Si", "4c", 0.1822, 0.25, 0.5612]], "relaxed_in": "AM05", "starting_structure": "a measured one from the Crystallography Open Database", "before_relaxation": {"space_group": "Pnma", "cell": {"a": 5.558, "b": 3.211, "c": 6.273}, "sites": [["Ir", "4c", 0.005, 0.25, 0.2], ["Si", "4c", 0.19, 0.25, 0.57]]}}, "measured": ["Measured at an unlisted temperature: a = 5.558 Å, b = 3.211 Å and c = 6.273 Å (Korst et al., Journal of Physical Chemistry 61, 1541, 1957; COD 1527672). The relaxed volume is 0.9% smaller. In the measured cell, the relaxed fractional coordinates put every atom within 0.07 Å of its measured place."], "notes_on_the_results": {"notes": ["Relaxed IrSi: space group Pnma, 8 atoms in the primitive cell, 13.87 Å³ per atom, 13.19 g/cm³", "Neighbours: Ir has 6 Si at 2.41 to 2.52 Å and 4 Ir (2 at 2.82 and 2 at 3.02 Å). Si has 6 Ir at 2.41 to 2.52 Å and 2 Si at 2.68 Å.", "Formation energy: −0.748 eV per atom, from fcc Ir (space group Fm-3m) and Si (space group Fd-3m).", "Magnetism: no moments. No lower state came from starting with parallel spins.", "Band gap (AM05): none, so it is a metal. The density of states at the Fermi level, averaged over about 0.1 eV, is 0.38 per eV per atom."]}, "run_times": {"this_calculation": ["VASP, AM05 single point, 4 runs (8 atoms): from 19 s (54 k-points, spin-polarised, light settings) to 50 s (400 k-points) on 16 vCPUs, summing to 2.0 min.", "The learned potential PET-OMat, finite-difference Hessian to precondition DFT's relaxation, 2 runs (8 atoms): 10 to 14 s each on 4 vCPUs (Intel Xeon).", "VASP, AM05 relaxation, 2 runs (8 atoms, 168 k-points): 59 s (3 steps) and 2.8 min (7 steps) on 16 vCPUs.", "VASP, AM05 single point with band energies (8 atoms, 400 k-points, bands at 198 k-points): 59 s on 16 vCPUs (Intel Xeon).", "Together these used 1.8 vCPU-hours."]}}